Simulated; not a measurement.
{"formula": "Co4B6O13", "space_group": "I-43m", "property": "dielectric response", "method": {"name": "r²SCAN+U (U = 2.3 eV on Co) finite displacements for the vibrations and the Born charges, by forces and Berry phases, and HSE06 perturbation theory for the electronic permittivity, at 0 K, in its magnetic order and averaged over that order's domains", "program": "dft", "known_error": "In our tests of this method on magnetic insulators in which HSE06 gave a value, most of them with a U, the electronic permittivity was typically 5% from the measured one (12 crystals, whose mean errors reached 10%), and the static one typically 7% (15, many measured at room temperature, whose mean errors reached 21%)."}, "notes": ["Perturbation theory here doesn't take r²SCAN with spin, so the electronic permittivity is HSE06's, on the same structure.", "The indices and the reflectance, at normal incidence, hold well below the gap and above the vibrations, and the polarisability is by Clausius and Mossotti's relation.", "Tensors have x along a and y in the plane of a and b, and a Born tensor is that of the atom at its site's listed position, with a row for each direction of the field. An element's sites are numbered in the structure's order.", "The listed frequencies are harmonic, at Γ and transverse, with each degenerate set given once. Stability away from Γ wasn't calculated.", "The static permittivity is for a cell that keeps its shape, so it leaves out any part from a piezoelectric strain.", "The remaining notes are on the crystal's structure and ground state.", "In our tests on oxides, the gap in r²SCAN with a U missed measured ones by 0.5 eV on average, and was about as often too wide as too narrow.", "r²SCAN+U can choose the wrong magnetic order, or give one to a crystal that really has none."], "structure": {"cell": {"a": 7.488}, "sites": [["Co", "8c", 0.1536, 0.1536, 0.1536], ["B", "12d", 0.25, 0.5, 0], ["O", "2a", 0, 0, 0], ["O", "24g", 0.1409, 0.1409, 0.4171]], "relaxed_in": "r²SCAN+U (U = 2.3 eV on Co)", "starting_structure": "a measured one from the Crystallography Open Database"}, "values": {"static_permittivity": 6.98, "electronic_permittivity": 3.18, "ionic_permittivity": 3.8, "refractive_index": 1.78, "principal_refractive_indices": [1.784, 1.784, 1.784], "birefringence": 0.0, "reflectance_below_the_gap": 0.079, "electronic_polarisability_Å3_per_formula_unit": 21.1, "static_permittivity_tensor": [[6.98, 0, 0], [0, 6.98, 0], [0, 0, 6.98]], "electronic_permittivity_tensor": [[3.18, 0, 0], [0, 3.18, 0], [0, 0, 3.18]], "born_charges_e": [{"site": "Co", "mean": 2.16, "tensor": [[2.16, 0.09, 0.09], [0.09, 2.16, 0.09], [0.09, 0.09, 2.16]]}, {"site": "B", "mean": 2.55, "tensor": [[2.49, 0, 0], [0, 2.57, -0.1], [0, 0.1, 2.57]]}, {"site": "O1", "mean": -1.9}, {"site": "O2", "mean": -1.84, "tensor": [[-1.82, 0.67, 0.07], [0.67, -1.82, 0.07], [0.05, 0.05, -1.87]]}], "infrared_active_frequencies_cm-1": [192, 214, 276, 461, 475, 653, 716, 909, 1029, 1063], "permittivity_that_each_adds": [0.53, 0.69, 0.36, 0.17, 0.27, 0.01, 0.32, 1.2, 0.05, 0.21], "other_optical_frequencies_cm-1": [154, 202, 265, 291, 417, 419, 428, 448, 664, 723, 728, 801, 834, 889, 918, 1070, 1081], "highest_polar_longitudinal_frequency_cm-1": 1177}, "ground_state": {"method": "r²SCAN+U", "program": "dft", "energy_above_hull_meV_per_atom": 0, "magnetic_order": "antiferromagnetic"}, "notes_on_the_results": {"notes": ["Of the 3.80 that the ions add to the mean permittivity, 1.20 comes from the vibration at 909 cm⁻¹ (kinetic energy 51% B and 49% O), 0.69 from that at 214 cm⁻¹ (49% O and 44% Co) and 0.53 from that at 192 cm⁻¹ (70% Co and 29% O). The polar vibrations' mean frequency, weighted by what each adds and taken over inverse squares, is 314 cm⁻¹.", "The lowest optical vibration's kinetic energy is 77% Co and 19% O, and the highest one's 53% O and 47% B.", "For comparison, the crystal was relaxed again and calculated wholly in PBEsol, with a U of 3.32 eV on Co. Its volume there is 0.8% smaller. That gives a mean electronic permittivity of 3.67 and a static one of 7.42, with the lowest vibration at 155 cm⁻¹. That relaxation, and any run in PBEsol with phonons or Berry phases, count in this record's times, but not in its values."]}, "run_times": {"this_property": ["r²SCAN+U finite-difference Γ-point phonons with their ground state (23 atoms, 4×4×4 k-mesh, spin-polarised): 22 min on 16 vCPUs (AMD EPYC).", "r²SCAN+U single point with Berry-phase polarisation, 2 runs (23 atoms, 4×4×4 k-mesh, spin-polarised): 83 to 88 s each on 4 vCPUs (AMD EPYC).", "r²SCAN+U single point with Berry-phase polarisation, 20 runs (23 atoms, 4×4×4 k-mesh, spin-polarised): 42 s to 1.8 min each on 16 vCPUs, summing to 23 min.", "HSE06 single point (23 atoms, 3×3×3 k-mesh, spin-polarised): 2.1 min on 16 vCPUs (AMD EPYC).", "HSE06 DFPT permittivity and Born charges with their ground state (23 atoms, 3×3×3 k-mesh, spin-polarised): 10 min on 32 vCPUs (AMD EPYC).", "PBEsol+U single point, 4 runs (23 atoms, spin-polarised): from 11 s (3×3×3 k-mesh, light settings) to 20 s (4×4×4 k-mesh) on 4 vCPUs (AMD EPYC), summing to 60 s.", "PBEsol+U single point (23 atoms, 192 k-points, spin-polarised): 21 s on 16 vCPUs (AMD EPYC).", "PBEsol+U search for the lowest filling of the orbitals, 2 runs (23 atoms, spin-polarised, light settings): 12 s (16 k-points) and 34 s (3×3×3 k-mesh) on 4 vCPUs (AMD EPYC).", "PBEsol+U relaxation (23 atoms, 4×4×4 k-mesh, spin-polarised, 6 steps): 17 s on 16 vCPUs (AMD EPYC).", "PBEsol+U single point with band energies, 2 runs (23 atoms, 192 k-points, spin-polarised): 27 s (bands at 57 k-points) and 32 s (bands at 27 k-points) on 16 vCPUs.", "PBEsol+U DFPT Γ-point phonons, permittivity and Born charges with their ground state (23 atoms, 45 k-points, spin-polarised): 10 min on 16 vCPUs (AMD EPYC).", "Together these used 22 vCPU-hours."]}}